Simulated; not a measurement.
{"formula": "BaCaNi4Si2", "space_group": "P-6m2", "property": "Bader charges", "method": {"name": "r²SCAN, with Bader's analysis of the density", "program": "our DFT code", "known_error": "In our tests on over 100 crystals, our DFT code's and VASP's mean charges of an element differed by 0.01 e in the median, and by about 0.3 e at most, in perchlorates, where our DFT code's match a calculation with all the electrons."}, "notes": ["A Bader charge is not an oxidation state: in a salt it's usually smaller, and in an alloy it also counts how the atoms share the space.", "Our own script averages the atoms' charges, and gives any maximum of the density on a bond between two like atoms of a non-metal or metalloid to those atoms.", "Electrons between the atoms, as in an electride, count as an atom's unless the density has a maximum there."], "values": {"mean_charges_e": {"Ba": 1.15, "Ca": 1.4, "Ni": -0.56, "Si": -0.15}, "mean_basin_volumes_Å3": {"Ba": 27.6, "Ca": 14.4, "Ni": 16.5, "Si": 18.9}}, "structure": {"cell": {"a": 3.993, "c": 10.554}, "sites": [["Ba", "1a", 0, 0, 0], ["Ca", "1d", "1/3", "2/3", 0.5], ["Ni", "2g", 0, 0, 0.3008], ["Ni", "2h", "1/3", "2/3", 0.2326], ["Si", "2i", "2/3", "1/3", 0.268]], "relaxed_in": "r²SCAN", "starting_structure": "a calculated one from the Open Quantum Materials Database"}, "ground_state": {"method": "r²SCAN", "program": "our DFT code", "energy_above_hull_meV_per_atom": 19, "magnetic_order": "none"}, "run_times": {"this_property": ["Our DFT code, r²SCAN single point with Bader charges (8 atoms, 735 k-points): 38 s on 4 vCPUs (AMD EPYC)."]}}